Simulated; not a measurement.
{"formula": "Ti8Al3", "space_group": "C2/m", "property": "Bader charges", "method": {"name": "r²SCAN, with Bader's analysis of the density", "program": "our DFT code", "known_error": "In our tests on over 100 crystals, our DFT code's and VASP's mean charges of an element differed by 0.01 e in the median, and by about 0.3 e at most, in perchlorates, where our DFT code's match a calculation with all the electrons."}, "notes": ["Sites are numbered by element in the order of the structure's list, and are given only where an element's atoms differ by 0.05 e or more.", "A Bader charge is not an oxidation state: in a salt it's usually smaller, and in an alloy it also counts how the atoms share the space.", "Our own script averages the atoms' charges, and gives any maximum of the density on a bond between two like atoms of a non-metal or metalloid to those atoms.", "Electrons between the atoms, as in an electride, count as an atom's unless the density has a maximum there."], "caution": "The crystal's structure or ground state is in some doubt; see the notes after the results.", "structure": {"cell": {"a": 9.422, "b": 3.902, "c": 10.308, "beta": 103.64}, "sites": [["Ti", "4i", 0.1871, 0, 0.2712], ["Ti", "4i", 0.272, 0, 0.9107], ["Ti", "4i", 0.3617, 0, 0.5466], ["Ti", "4i", 0.457, 0, 0.1834], ["Al", "2a", 0, 0, 0], ["Al", "4i", 0.0903, 0, 0.6348]], "relaxed_in": "r²SCAN", "starting_structure": "a calculated one from the Alexandria database"}, "values": {"mean_charges_e": {"Ti": 0.43, "Al": -1.14}, "charges_of_unlike_sites_e": {"Ti1": 0.43, "Ti2": 0.45, "Ti3": 0.5, "Ti4": 0.33, "Al1": -1.27, "Al2": -1.08}, "mean_basin_volumes_Å3": {"Ti": 14.9, "Al": 21.6}}, "ground_state": {"method": "r²SCAN", "program": "our DFT code", "energy_above_hull_meV_per_atom": 34, "magnetic_order": "antiferromagnetic"}, "notes_on_the_results": {"notes": ["The remaining notes are on the crystal's structure and ground state.", "DFT often gives a metal weak moments that the real one lacks, so this one's may not be real.", "In its magnetic order, a distortion strains the crystal by up to 0.3% and shifts atoms by up to 0.01 Å, which is averaged out in the structure that is given."]}, "run_times": {"this_property": ["Our DFT code, r²SCAN single point with Bader charges (22 atoms, 288 k-points, spin-polarised): 2.9 min on 16 vCPUs (AMD EPYC)."]}}